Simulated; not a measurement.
{"formula": "Cs2NaLiSe2", "space_group": "Ibam", "property": "spin–orbit splittings at the band edges", "method": {"name": "r²SCAN with spin–orbit coupling", "program": "dft", "known_error": "In our tests on 11 semiconductors with no atom heavier than tellurium, r²SCAN's split-off energies were typically 5% under the measured ones (in Carrier and Wei, arXiv:cond-mat/0403409), while its gaps are usually too narrow, and its spin splittings have had only one test against measurement (Sakano et al., arXiv:1205.3005)."}, "notes": ["The bands, and so the gap, were made self-consistent with spin–orbit coupling, with no atom moved.", "The crystal has an inversion, which with time reversal keeps every level twofold, so no band's spins are split.", "Coordinates of k are in the reciprocal axes of the conventional cell.", "The remaining notes are on the crystal's structure and ground state.", "The gap in r²SCAN+rVV10 is typically 20 to 30% too narrow, by our tests."], "values": {"r²SCAN_gap_without_the_coupling_eV": 2.88, "r²SCAN_gap_with_the_coupling_eV": 2.75, "valence_top_at": "zone-boundary point k = (0, 1, 0)", "conduction_bottom_at": "Γ", "valence_spin_splitting_meV": 0, "valence_spin_splitting_coefficient_α_eV_Å": 0, "conduction_spin_splitting_meV": 0, "conduction_spin_splitting_coefficient_α_eV_Å": 0}, "structure": {"cell": {"a": 6.83, "b": 15.809, "c": 6.791}, "sites": [["Cs", "8j", 0.2535, 0.3261, 0], ["Na", "4a", 0, 0, 0.25], ["Li", "4b", 0.5, 0, 0.25], ["Se", "8j", 0.2297, 0.5905, 0]], "relaxed_in": "r²SCAN+rVV10", "starting_structure": "a calculated one from the Alexandria database"}, "ground_state": {"method": "r²SCAN+rVV10", "program": "dft", "energy_above_hull_meV_per_atom": 9, "magnetic_order": "none"}, "notes_on_the_results": {"notes": ["Without the coupling, neither edge is a threefold level that lies clear of the other bands, so no split-off energy is given."]}, "run_times": {"this_property": ["r²SCAN single point, 2 runs (12 atoms): 12 s (32 k-points) and 24 s (120 k-points) on 4 vCPUs (Intel Xeon).", "r²SCAN single point with band energies (12 atoms, 32 k-points, bands at 60 k-points): 18 s on 16 vCPUs (Intel Xeon).", "r²SCAN single point with band energies, 2 runs (12 atoms, 32 k-points): 14 s (bands at 18 k-points) and 14 s (bands at 14 k-points) on 4 vCPUs (Intel Xeon).", "r²SCAN+SOC single point with band energies (12 atoms, 32 k-points, with a search for the band edges over many further k-points): 27 s on 16 vCPUs (Intel Xeon).", "Together these used 16 vCPU-minutes."]}}